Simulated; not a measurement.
{"material": "A free film of tetragonal (P4₂/nmc) HfO2 with (001) faces, 6 layers of cations thick, at +3% biaxial strain, bare", "series": ["A free film of tetragonal (P4₂/nmc) HfO2 with (001) faces, 6 layers of cations thick, bare. What changes is the strain.", "A free film of HfO2 with faces that come from the fluorite cube's {100}, 6 layers of cations thick, at +3% biaxial strain, bare. What changes is the phase and its face."], "method": "Plane-wave PAW DFT in VASP 6.6.1, with static nuclei and a 600 eV cutoff, on a neutral periodic film of Hf12O24 with 14 Å of vacuum and a dipole correction. It was cut from the crystal's r²SCAN+rVV10 structure (indexed on a cell of 3.565, 3.565 and 5.157 Å at 90.0°, 90.0° and 90.0°), with a face of 5.193 × 5.193 Å at 90.0°. Energies are on a 2×2 k-mesh that is shifted off Γ. Levels are on a 2×2 one with Γ, which can miss a band's edge, and so are HSE06's energies, as differences from r²SCAN+rVV10's. One-shot HSE06 is HSE06's energy and levels on r²SCAN+rVV10's orbitals, without self-consistency. There is no vibrational energy, substrate or electrode. The learned potential PET-MAD, with an electrostatic term of ours, relaxed 162 arrangements of a face on 1 cut between the layers of cations, with the inside held, and then 36 whole films. It also relaxed 8 starts made from the forms that like films take at another thickness or strain, in a smaller cell or in a like compound. This film comes from such a start. With steps from PET-MAD, r²SCAN+rVV10 relaxed 6 structures, and this is the lowest that keeps the phase. The others ended -0.24, -0.32, -0.33, +0.78 and -0.90 eV from it. One that only DFT keeps may have little or no barrier against leaving its phase. No larger cell was searched, and no other phase unless this film or a like one fell into it. Every atom was free, with no symmetry. The other functionals' values are single points on that structure and on its crystal's. By our own marks, a film keeps its phase if at most a twentieth of its middle layers' bonds break, as few are new, and as vectors they lie within 0.3 Å of the crystal's on average, and keep 40% of the differences between their lengths. A bond that moves by over 1.2 Å counts as broken.", "known_errors": ["r²SCAN+rVV10's bare surface energies, as means over Wulff shapes, against 17 measured on oxides, nearly all by calorimetry on powders: 28% off on average (our mark is 25%), and 7 are too large in size; the changes between them are 79% off (mark 50%), and 37 of 49 go the right way. This missed our marks. The measurements disagree too: monoclinic ZrO2 has 3.45 J/m² by its heat of solution (Radha et al., 2009), and 1.93 by that of adsorbing water (Drazin and Castro, 2015).", "r²SCAN+rVV10's shifts of the outer atoms, against 18 from diffraction on TiO2, Al2O3, MgO and ZnO: 64% off on average (our mark is 40%), and 12 are too large in size; 16 of 18 have the right sign. This missed our marks.", "The crystals' ionisation energies in HSE06, one-shot or self-consistent, against 9 from photoemission on oxides and GaN: 7% off on average (our mark is 10%), and 3 are too large in size; the changes between them are 71% off (mark 50%), and 24 of 27 go the right way. This missed our marks.", "A search with twice the effort, from another seed, found a lower form, by over 0.02 J/m², in 0 of 40 bare films that keep their phase. The largest gain was 0.00 J/m², or 0% of their mean surface energy.", "The records give the forms so found, but a film with no such start may have missed as much.", "In PBEsol, Quantum ESPRESSO's energies for each area differ from VASP's by 1.1% on average, in 82 of our bare films.", "On average over the 348 of our bare HfO2 films that had both, one-shot HSE06 differs from self-consistent HSE06 by 0.3% in the energy for each area, +0.05 eV (+0.6%) in the ionisation energy and +0.13 eV (+2.5%) in the gap.", "Another code, our DFT code, with its own PAW files, puts the polar, antipolar and tetragonal crystals' r²SCAN+rVV10 energies over the monoclinic's within 2.1 meV per cation of VASP's, and within 3.5%."], "doubts": ["Some of these results are doubtful; see the notes after them."], "thickness_at_the_crystal's_density_nm": 1.53, "energies": {"about": "The film's energy over that of its crystal under the same strain, for the area of its two faces, so it's their mean.", "excess_energy_J_per_m2": {"r²SCAN+rVV10": 1.525, "r²SCAN": 1.227, "PBEsol": 1.171, "LDA": 1.411, "one-shot HSE06": 1.0, "HSE06": 0.993, "spread_as_percent_of_the_main_value": 35}, "the_compound's_usual_phase": "monoclinic (P2₁/c)", "the_film's_energy_over_that_phase's_crystal_meV_per_cation": {"r²SCAN+rVV10": 667.4, "r²SCAN": 587.8, "PBEsol": 569.2, "LDA": 673.1, "one-shot HSE06": 546.4, "HSE06": 544.3}, "its_own_crystal's_part_of_that_meV_per_cation": {"r²SCAN+rVV10": 239.7, "r²SCAN": 243.6, "PBEsol": 240.7, "LDA": 277.2, "one-shot HSE06": 265.8, "HSE06": 265.7}}, "r²SCAN+rVV10_stress": {"about": "The film's stress beyond its crystal's, as the mean of its two faces. It's positive where a face would shrink, and x is along the cell's first axis.", "excess_stress_N_per_m": {"xx": -5.73, "yy": -5.7, "xy": -2.35}, "the_crystal's_own_GPa": {"xx": 17.4, "yy": 17.4, "xy": 0.02}}, "levels_eV": {"the_top's_vacuum_over_the_bottom's": {"r²SCAN+rVV10": 0.0, "r²SCAN": 0.0, "PBEsol": 0.0, "LDA": 0.0, "HSE06": 0.0}, "about_the_edges": "Against the vacuum beside each face. The film's own edges are its last filled and first empty levels, wherever in the film they lie. The crystal's edges are those of the bulk, placed by the mean potential at the middle layers' cations, so they leave out surface states and confinement. The levels' k-mesh misses the film's lowest empty level, so its electron affinity and gap aren't given.", "the_film's_own_edges": {"r²SCAN+rVV10": {"top": {"ionisation_energy": 7.41}, "bottom": {"ionisation_energy": 7.41}}, "one-shot HSE06": {"top": {"ionisation_energy": 8.18}, "bottom": {"ionisation_energy": 8.18}}, "HSE06": {"top": {"ionisation_energy": 8.12}, "bottom": {"ionisation_energy": 8.12}}}, "the_crystal's_edges": {"r²SCAN+rVV10": {"top": {"ionisation_energy": 7.7, "electron_affinity": 3.11}, "bottom": {"ionisation_energy": 7.7, "electron_affinity": 3.11}, "gap": 4.59}, "one-shot HSE06": {"top": {"ionisation_energy": 8.43, "electron_affinity": 2.58}, "bottom": {"ionisation_energy": 8.43, "electron_affinity": 2.58}, "gap": 5.85}, "HSE06": {"top": {"ionisation_energy": 8.43, "electron_affinity": 2.69}, "bottom": {"ionisation_energy": 8.43, "electron_affinity": 2.69}, "gap": 5.74}}}, "r²SCAN+rVV10_structure": {"about": "Coordinations are Hoppe's effective ones, with their weighted bond lengths. An anion's charge is Bader's, with its hydrogens'. A face's anions are those down to 1.2 Å under its outer layer of cations.", "space_group_within_0.05_A": "P1", "its_cut_leaves_two_like_faces": true, "the_crystal": {"coordination": 6.7, "bond_A": 2.173, "bader_charge_e": 2.68, "anions": ["8 O on 4 cations at 2.25 Å, -1.34 e"]}, "layers_of_cations_from_the_top": {"coordination": [4.9, 5.9, 5.9, 5.9, 5.9, 4.9], "bond_A": [2.039, 2.102, 2.128, 2.128, 2.103, 2.039], "bader_charge_e": [2.58, 2.64, 2.66, 2.66, 2.64, 2.58]}, "spacings_between_them_A": [2.742, 2.538, 2.586, 2.537, 2.742], "their_changes_from_the_crystal's_percent": [7.5, -0.5, 1.4, -0.5, 7.5], "each_face's_anions_and_any_foreign_ones_inside": {"top": ["2 O on 2 cations at 2.02 Å, -1.28 e", "2 O on 3 cations at 2.07 Å, -1.31 e"], "bottom": ["2 O on 2 cations at 2.02 Å, -1.28 e", "2 O on 3 cations at 2.07 Å, -1.31 e"]}, "cell_A": [[5.193, 0.0, 0.0], [0.0, 5.193, 0.0], [0.0, 0.0, 28.8]], "fractional_positions": {"O": "0.8538 0.1558 0.7575; 0.3538 0.6558 0.7575; 0.3210 0.1888 0.6998; 0.8210 0.6887 0.6998; 0.7526 0.2572 0.6635; 0.2526 0.7573 0.6635; 0.7074 0.8036 0.6015; 0.2076 0.3035 0.6014; 0.6968 0.3086 0.5774; 0.1961 0.8080 0.5774; 0.6481 0.8470 0.5128; 0.1491 0.3464 0.5127; 0.6490 0.3465 0.4872; 0.1482 0.8465 0.4872; 0.6929 0.8045 0.4226; 0.1935 0.3045 0.4225; 0.7014 0.2967 0.3986; 0.2006 0.7962 0.3986; 0.7452 0.7498 0.3365; 0.2455 0.2497 0.3365; 0.3134 0.6815 0.3003; 0.8136 0.1815 0.3003; 0.8460 0.6488 0.2425; 0.3461 0.1487 0.2425", "Hf": "0.6121 0.3976 0.7282; 0.1121 0.8976 0.7282; 0.4538 0.0567 0.6330; 0.9537 0.5567 0.6330; 0.4445 0.5488 0.5449; 0.9445 0.0489 0.5449; 0.4454 0.0494 0.4552; 0.9456 0.5492 0.4550; 0.4462 0.5486 0.3670; 0.9463 0.0486 0.3670; 0.6043 0.8906 0.2718; 0.1045 0.3906 0.2718"}}, "notes_on_the_results": {"doubts": ["Any faces with which it leaves its phase are passed over, so its faces needn't be those that it has at other thicknesses.", "It may be partway to the polar orthorhombic (Pmn2₁) phase, whose crystal, turned and evenly strained, fits its middle better than its own does: the atoms are a root-mean-square 0.11 Å off, against 0.16.", "The lowest form with which it passes our marks differs from those of the like films of Hf0.5Zr0.5O2 and ZrO2.", "No barrier towards the lower film was calculated, so this one may only rest on a shoulder on the way there."]}, "run_times": ["a crystal's r²SCAN+rVV10 relaxation in VASP, with steps from PET-MAD, 6 runs (12 atoms): 264 to 519 s each on 8 vCPUs (AMD EPYC).", "a crystal's r²SCAN+rVV10 relaxation in VASP, with steps from PET-MAD, 4 runs (12 to 24 atoms): 291 to 482 s each on 16 vCPUs (AMD EPYC).", "a search of the faces with the learned potential PET-MAD, 2 runs (36 atoms): 203 to 346 s each on 16 vCPUs (Intel Xeon).", "a film's r²SCAN+rVV10 relaxation in VASP, with steps from PET-MAD, 9 runs (36 atoms): 328 to 2,213 s each on 16 vCPUs (AMD EPYC, Intel Xeon).", "relaxations with the learned potential PET-MAD, 2 runs (36 atoms): 55 to 62 s each on 8 vCPUs (AMD EPYC, Intel Xeon).", "a film's single points in VASP, in r²SCAN+rVV10, r²SCAN, PBEsol and the LDA, with Bader's charges by critic2 (36 atoms): 393 s on 16 vCPUs (AMD EPYC).", "a film's one-shot HSE06 single point in VASP, after one in r²SCAN+rVV10 (36 atoms): 348 s on 16 vCPUs (AMD EPYC).", "a film's HSE06 single point in VASP, after one in r²SCAN+rVV10 (36 atoms): 1,198 s on 32 vCPUs (Intel Xeon).", "a crystal's single points in VASP, in r²SCAN+rVV10, r²SCAN, PBEsol and the LDA, with Bader's charges by critic2, 3 runs (12 atoms): 172 to 288 s each on 8 vCPUs (AMD EPYC).", "a crystal's one-shot HSE06 single point in VASP, after one in r²SCAN+rVV10, 4 runs (12 atoms): 135 to 173 s each on 8 vCPUs (AMD EPYC).", "a crystal's HSE06 single point in VASP, after one in r²SCAN+rVV10, 2 runs (12 atoms): 516 to 555 s each on 16 vCPUs (AMD EPYC).", "a crystal's HSE06 single point in VASP, after one in r²SCAN+rVV10, 2 runs (12 atoms): 583 to 947 s each on 32 vCPUs (AMD EPYC).", "a crystal's single points in VASP, in r²SCAN+rVV10, r²SCAN, PBEsol and the LDA, with Bader's charges by critic2 (12 atoms): 176 s on 16 vCPUs (AMD EPYC)."]}